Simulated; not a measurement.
{"formula": "C8H4O6U", "space_group": "C2/c", "property": "effective masses", "method": {"name": "r²SCAN+rVV10 without spin–orbit coupling or phonons, as the bare bands' conductivity masses, averaged over each edge's carriers at 300 K", "program": "The DFT code and BoltzTraP2 26.3.1"}, "notes": ["A carrier's mass is the harmonic mean over directions.", "The distance to the next band is the least at one k-point, among the states within 0.1 eV of the edge.", "A density-of-states mass gives the effective density of states at 300 K, and can lie under the conductivity mass where a band isn't parabolic.", "Values are capped at 50 mₑ. A heavier mass is only rough, and the interpolation's noise can make it far too light.", "In reality an actinide's 5f bands are much changed by spin–orbit coupling and by correlation, which are left out, so the figures for any edge that is made of them are only a rough guide.", "Coordinates of k are in the reciprocal axes of the conventional cell.", "The remaining notes are on the crystal's structure and ground state.", "The gap in r²SCAN+rVV10 is typically 20 to 30% too narrow, by our tests.", "With spin–orbit coupling a gap in r²SCAN+rVV10 is usually too narrow, so it needn't be nearer the real one than the gap without."], "caution": "Some of these results are doubtful; see the notes after them.", "values": {"electron_mass_mₑ": "over 50", "electron_masses_by_direction_mₑ": {"along b": "over 50", "along a": "over 50", "normal to the ab plane": "over 50"}, "electron_density_of_states_mass_mₑ": 42, "effective_density_of_conduction_states_at_300_K_per_cm3": 6.7e+21, "conduction_bottom_at": "Γ", "distance_to_the_next_conduction_band_eV": 0.0, "hole_mass_mₑ": 2.0, "hole_masses_by_direction_mₑ": {"along b": 1.0, "along a": 2.0, "normal to the ab plane": 26}, "hole_density_of_states_mass_mₑ": 2.6, "effective_density_of_valence_states_at_300_K_per_cm3": 1.1e+20, "valence_top_at": "zone-boundary point k = (0, 1, 0)", "distance_to_the_next_valence_band_eV": 0.0}, "structure": {"cell": {"a": 6.108, "b": 8.457, "c": 16.765, "beta": 93.44}, "sites": [["U", "4a", 0, 0, 0], ["H", "4e", 0, 0.2017, 0.25], ["H", "4e", 0, 0.7881, 0.25], ["H", "8f", 0.0951, 0.3587, 0.6292], ["C", "4e", 0, 0.3296, 0.25], ["C", "4e", 0, 0.6598, 0.25], ["C", "8f", 0.0524, 0.4127, 0.182], ["C", "8f", 0.0541, 0.4221, 0.6823], ["C", "8f", 0.1047, 0.3277, 0.1084], ["O", "8f", 0.0651, 0.1814, 0.1031], ["O", "8f", 0.153, 0.1386, 0.5601], ["O", "8f", 0.1881, 0.4056, 0.0531]], "relaxed_in": "r²SCAN+rVV10", "starting_structure": "a measured one from the Crystallography Open Database"}, "ground_state": {"method": "r²SCAN+rVV10", "program": "dft", "energy_above_hull_meV_per_atom": 166, "magnetic_order": "none"}, "notes_on_the_results": {"notes": ["The conduction band comes within 0.02 eV of its bottom at the zone-boundary point k = (0, 1, 0) too.", "Electrons, whose edge lies at Γ: 140 mₑ along b, 240 along a and 1600 normal to the ab plane, with a harmonic mean of 250. Their band comes within 0.02 eV of that edge at the zone-boundary point k = (0, 1, 0), where the gap counts as direct. Their density-of-states mass, with all bands and valleys, is 41.6 mₑ. At the edge's own wavevector, the next band lies 0.01 eV higher. Among the states within 0.1 eV of the edge, that vertical distance falls to zero."], "on_the_method": {"known_error": "We have no test on bands as narrow as its electrons', whose masses depend strongly on the functional, and whose real carriers often hop as small polarons."}}, "run_times": {"this_property": ["r²SCAN+rVV10 single point with band energies, 5 runs (38 atoms, 24 k-points): from 13 s (bands at 42 k-points) to 35 s (bands at 320 k-points) on 16 vCPUs (AMD EPYC), summing to 2.1 min.", "BoltzTraP2, band interpolation and Boltzmann transport (38 atoms, 12 bands, 329 irreducible k-points): 7 s on 4 vCPUs (AMD EPYC).", "Together these used 34 vCPU-minutes."]}}